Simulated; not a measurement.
{"formula": "FeCuSn4", "space_group": "I4/mcm", "property": "orbital make-up of the electronic states", "method": {"name": "r²SCAN, with Löwdin's projections of the states", "program": "our DFT code", "known_error": "In our tests on 61 crystals, our DFT code and VASP agreed within 0.05 eV on a centre and 1 point on a share nine times in ten, but another choice of orbitals often changes a share by 10 to 60% of itself, and typically moves a centre by 0.1 eV, or by 0.3 for an early metal's d and 0.7 for a metal's p."}, "notes": ["Our DFT code projects the states on free atoms' orbitals, made orthogonal by Löwdin's method, and our own script averages over energy, so counts and shares are approximate.", "A shell's centre is the mean energy of the middle 80% of its filled states, over all its element's atoms, and its marks are the means around their 10% and 90% points. Its count includes its share of the bonds, so a formally empty shell has one too.", "Energies are from the Fermi level, and states are counted down to −12 eV, or −17 for Sn 5s and Sn 5p. A shell may have gaps between its marks, so its centre is a mean and needn't be a level. Weight in a distant band can pull a mark far out, and the centre too.", "Densities of states are of both spins, and are converged to about 5%, except beside narrow peaks and in dips. Those at the Fermi level are averaged over about 0.1 eV, so beside a steep edge they take in its tail.", "The rest of the states lies in shells that aren't named, such as most elements' outer s, or in no orbital, as between the atoms. Most metals' empty p shells aren't projected on, so their neighbours' counts and shares take in part of that weight.", "These states are calculated without spin–orbit coupling, which would split Sn 5p.", "The remaining notes are on the crystal's structure and ground state.", "r²SCAN puts the magnetic metals Cr, Fe and Co too low in energy beside many of their compounds, so one that has been made can seem unstable, most of all where that element is among its competing phases. r²SCAN puts grey tin, the reference for Sn, about 0.1 eV per atom too far below white tin, the metal (against the real difference in Mehl et al., arXiv:2010.07168). So a metal's formation energy can be about 0.1 eV too high for each Sn atom, as our fit to measured intermetallics also finds, with a wide scatter. That changes its energy above the hull only where elemental Sn is a competing phase.", "r²SCAN can give a metal moments that are too large, or that the real one lacks, and can choose the wrong order."], "values": {"filled_shells": {"Fe 3d": {"electrons_per_atom": 6.9, "centre_eV": -2.34, "lower_mark_eV": -4.1, "upper_mark_eV": -0.5}, "Cu 3d": {"electrons_per_atom": 9.8, "centre_eV": -3.29, "lower_mark_eV": -4.1, "upper_mark_eV": -2.3}, "Sn 5s": {"electrons_per_atom": 1.5, "centre_eV": -7.19, "lower_mark_eV": -10.6, "upper_mark_eV": -2.2}, "Sn 5p": {"electrons_per_atom": 2.6, "centre_eV": -3.68, "lower_mark_eV": -8.6, "upper_mark_eV": -0.7}}, "states_at_the_fermi_level_per_eV_per_atom": 0.29, "mean_states_per_eV_per_atom_in_ranges_from_the_fermi_level": {"−1.5 to 0 eV": 0.57, "−0.3 to 0 eV": 0.45, "0 to 0.3 eV": 0.48, "0 to 1.5 eV": 0.49}, "shares_at_the_fermi_level_percent": {"Sn 5p": 46, "Fe 3d": 31, "Sn 5s": 10, "Cu 3d": 5, "the rest": 8}, "states_at_the_fermi_level_per_eV_per_atom_of_its_element": {"Fe 3d": 0.55, "Cu 3d": 0.089, "Sn 5s": 0.044, "Sn 5p": 0.2}}, "structure": {"cell": {"a": 6.546, "c": 11.291}, "sites": [["Fe", "4a", 0, 0, 0.25], ["Cu", "4c", 0, 0, 0], ["Sn", "16l", 0.162, 0.662, 0.1339]], "relaxed_in": "r²SCAN", "starting_structure": "a calculated one from the Alexandria database"}, "ground_state": {"method": "r²SCAN", "program": "our DFT code", "energy_above_hull_meV_per_atom": 185, "magnetic_order": "antiferromagnetic"}, "notes_on_the_results": {"notes": ["Within 1.5 eV of the Fermi level the density of states, per eV and atom and averaged over about 0.1 eV, is highest (0.80) at −0.55 eV. Within 1.5 eV of the Fermi level it is lowest (0.29) at +0.65 eV."]}, "run_times": {"this_property": ["Our DFT code, r²SCAN single point with density of states (24 atoms, 144 k-points, 600-point k-mesh for the density of states, spin-polarised): 2.5 min on 16 vCPUs (Intel Xeon)."]}}